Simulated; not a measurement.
{"property": "capture of carriers at a defect's level", "host": "Hf₀.₅Zr₀.₅O₂ in hafnia's polar orthorhombic form, with Hf and Zr in alternate (001) planes", "formula": "HfZrO4", "space_group": "Pc", "defect": "Sc on a site of Hf next to Sc on a site of Hf", "symbol": "Sc_Hf–Sc_Hf", "level": "(-1/-2)", "series": ["Capture at the levels of Sc_Hf–Sc_Hf in Hf₀.₅Zr₀.₅O₂ in hafnia's polar orthorhombic form, with Hf and Zr in alternate (001) planes", "Capture at the (-1/-2) level of Sc_Hf in Hf₀.₅Zr₀.₅O₂ in hafnia's polar orthorhombic form, with Hf and Zr in alternate (001) planes, alone and with a neighbouring defect"], "method": "Every value is calculated by DFT, and not measured, in our plane-wave PAW DFT code. Each is under its method's name: the screened hybrid HSE06; DD-r²SCAN, which is r²SCAN with a share of 1/ε∞ = 0.205 of unscreened exact exchange; the middle-range hybrid HISS; or plain r²SCAN, whose gap is too narrow. The cell has 144 sites, on r²SCAN's lattice, with one mean-value k-point and smooth cutoffs centred on 510 eV (HSE06 and HISS) and 540 eV (DD-r²SCAN and r²SCAN). Each charge's start came from a search of many sites, shapes and spins in r²SCAN and HSE06, on an earlier build. HSE06 relaxed those starts. To find two states that a downhill path joins, one charge's structure is then given the other charge and relaxed. Each method relaxed both states at those spins, and followed each along the line through the minima, with closed shells kept unpolarised. Lower electronic states were searched for at both minima's structures, and not at the other points. The points take a looser SCF tolerance than the default, which moved a test's energy by under 0.2 meV. Where the carrier leaves its orbital on the defect, the difference of the two curves is extended as a straight line. Levels have Kumagai and Oba's correction (Phys. Rev. B 89, 195205), and count from that method's own band edges. The ions beyond the cell are added, as a second vibration that a point charge displaces, to the relaxation energies, Huang–Rhys factors, light, barriers and cross-sections. Cross-sections follow Alkauskas, Yan and Van de Walle (Phys. Rev. B 90, 075202), on each method's anharmonic curves. All take HSE06's electron–phonon coupling with the bands within 26 meV of the edge, uncorrected for the cell's charge, and a point charge's Sommerfeld factor at HSE06's harmonic mean mass. That analysis is by our own code. There is no spin–orbit coupling, dispersion term, vibrational entropy or narrowing of the gap by vibrations.", "lab_check": {"result": "This kind missed most of the marks that were set before it was compared with measurements. Only its levels passed. The figures are HSE06's, mostly for Si, Ge and GaN, and no gate oxide or silicon nitride was checked.", "levels": "Passed in HSE06 and DD-r²SCAN, and missed in the other two. 55 of 57 were found, and missed by 0.13 eV on average (10% of the gap), and by up to 0.67. DD-r²SCAN's missed by 0.13, HISS's by 0.18 and r²SCAN's by 0.28. Differences within a host missed by 0.14 eV, which is 90% of their mean size, though those over 0.2 eV had the right sign in 93% of pairs. The only three in oxides (Ga₂O₃ and ZnO) were all about 0.4 eV too shallow (34 to 71% of their depth). HSE06's gaps of GaN and AlN are 8% too narrow, and the other hybrids' 5 to 16% too wide. Oxides' gaps may be further off.", "relaxation_energies": "Missed. 20 were too large by 0.17 eV on average (53% of the measured mean), as an offset and not a factor, and the other hybrids' were larger still. In GaN about 0.07 eV of that comes from how the measured ones are defined. Changes within a host were good to 28%, and those over 0.1 eV had the right sign in 96% of pairs. Ten phonon energies were 37% too low, largely as they leave out the ions beyond the cell.", "light": "Missed. All 16 energies were too low, by 0.45 eV on average (17%; DD-r²SCAN's missed by 12% and HISS's by 11%) and by up to 1.3 in ZnO, though changes over 0.2 eV within a host all had the right sign. Ten widths in GaN were within 11% on average, but their order was unreliable.", "cross_sections": "Missed badly. 30 of 44 got a value. The 16 that release under three times their relaxation energy were off by a median factor of 10, and by up to 10⁵. The other 14 were off by a median factor of about 6,000, and by up to 10¹⁰ or more, nearly all too low, as were all 7 at attractive centres.", "barriers": "Missed. The cross-sections' own had a value for only 11, which missed by 0.02 eV on average, or as much as their size. Of the 16 classical barriers on the curves, 8 were under 0.1 eV, and the rest were 0.12 to 2.3 eV. So a high barrier or a small cross-section here doesn't show that the real capture is slow."}, "known_error": "A random sample, of 69 levels of 25 defects, was repeated in HSE06 in a cell about twice as large, at one k-point. In gaps over 2 eV the levels moved by 0.3% of the gap on average, the relaxation energies by 1.5% of their mean and the barriers by 5% of theirs. In narrower gaps those were 1.3%, 7% and 27%, the last mostly in a few cases. Cross-sections typically moved under twofold, but at worst by over 10⁵ (in Ge). By the later, fuller set of those repeats, about one in nine distances between the minima, and one in seven Huang–Rhys factors, moved by 10% or more. Searching 26 crossings in all coordinates changed their barriers by about 20% of their mean, and lowered 5 by over 0.1 eV. In a small cell, VASP's HSE06 repeated 172 sums of the two relaxation energies to 0.3% of their mean in the wider gaps, and to 0.5% in the narrower. In one more it ended in another electronic state, and was 55% higher. A barrier that rests on an extended curve is rough. Searching 61 defects again, with three times the random moves, found a lower state at 7 of their 183 stable charges (4%).", "definitions": "Q is the mass-weighted distance along the straight line from the higher charge's minimum (x = 0) to the lower's (x = 1). A charge's relaxation energy is its energy at the other's structure above its own minimum. Its phonon energy is from the cell's curvature along Q about that minimum, and its Huang–Rhys factor counts the phonons in its relaxation. A barrier on the curves is the least classical energy at which the two states meet, with the carrier at its band's edge. Tunnelling or a crossing off the line can make a real activation energy far lower, and a repulsive centre's field adds to it. Marcus's is (released − λ)²/4λ, for the mean relaxation energy λ, where the two are within twofold. A capture is inverted if it releases more than the final charge's relaxation energy. Light's energies are vertical ones, between the level and that band's edge. They're given where they lie in the gap and both charges keep the carrier on the defect, and don't show that it glows. A width is at half height, for a Gaussian. It takes one vibration along the line for all those in the cell, and so is narrower than they would give wherever soft and stiff ones both take part. A cross-section is for direct capture by many phonons alone, into one final structure, and is the coefficient over √(3kT/m), with the density-of-states mass. It leaves out capture through excited or hydrogen-like states, other vibrations, Auger capture and light, so a real one can be far larger. The carrier is taken to be in its band, though many oxides trap holes by themselves. A host's atom between the sites, with an empty site beside it, has sometimes just swung aside by about 1 Å, with its bonds whole. A small v is a vacancy.", "notes_with_values_in_HSE06_unless_they_name_another_method": ["In this host HSE06 traps a hole with no defect, about 0.35 eV from its band's edge. So a defect binds one only by as much as its level is deeper than that.", "Some of these results are doubtful; see the notes after them."], "band_gap_eV": {"HSE06": 5.62, "DD-r²SCAN": 6.33, "HISS": 6.49, "r²SCAN": 4.47}, "level_above_valence_band_eV": {"HSE06": 1.03, "DD-r²SCAN": 1.45, "HISS": 1.6, "r²SCAN": 0.37}, "distance_between_the_minima_u½Å": {"HSE06": 2.51, "DD-r²SCAN": 2.57, "HISS": 2.65, "r²SCAN": 2.04}, "longest_move_of_an_atom_Å": {"HSE06": 0.16, "DD-r²SCAN": 0.17, "HISS": 0.17, "r²SCAN": 0.13}, "part_of_each_relaxation_energy_from_ions_beyond_the_cell_eV": 0.29, "states": [{"charge": -1, "net_spin_μB": 1, "structure_in_HSE06": "One Sc lies on a 7-fold site of Hf, with 7 O at 2.10 to 2.31 Å. One Sc lies on a 7-fold site of Hf, with 7 O at 2.05 to 2.30 Å. Those two atoms are 3.96 Å apart.", "relaxation_is_a_rough_one_from_an_extended_curve_in": "HSE06 and r²SCAN", "relaxation_energy_eV": {"HSE06": 1.13, "DD-r²SCAN": 1.2, "HISS": 1.41, "r²SCAN": 0.75}, "phonon_energy_meV": {"HSE06": 35, "DD-r²SCAN": 36, "HISS": 37, "r²SCAN": 32}, "Huang_Rhys_factor": {"HSE06": 27.0, "DD-r²SCAN": 29.0, "HISS": 34.0, "r²SCAN": 18.0}}, {"charge": -2, "net_spin_μB": 0, "structure_in_HSE06": "One Sc lies on a 7-fold site of Hf, with 7 O at 2.04 to 2.36 Å. One Sc lies on a 7-fold site of Hf, with 7 O at 2.07 to 2.38 Å. Those two atoms are 3.71 Å apart.", "relaxation_energy_eV": {"HSE06": 1.31, "DD-r²SCAN": 1.37, "HISS": 1.46, "r²SCAN": 1.04}, "phonon_energy_meV": {"HSE06": 39, "DD-r²SCAN": 39, "HISS": 40, "r²SCAN": 41}, "Huang_Rhys_factor": {"HSE06": 30.0, "DD-r²SCAN": 31.0, "HISS": 33.0, "r²SCAN": 22.0}}], "electron_capture": {"reaction": "Sc_Hf–Sc_Hf(-1) + e⁻ → Sc_Hf–Sc_Hf(-2)", "centre": "repulsive", "energy_released_eV": {"HSE06": 4.59, "DD-r²SCAN": 4.88, "HISS": 4.9, "r²SCAN": 4.1}, "barrier_on_the_curves_eV": {"DD-r²SCAN": "over 2.5"}, "Marcus's_barrier_eV": {"HSE06": 2.33, "DD-r²SCAN": "over 2.5", "HISS": 2.08, "r²SCAN": "over 2.5"}, "emitted_light_eV": {"HSE06": 3.27, "DD-r²SCAN": 3.51, "HISS": 3.43, "r²SCAN": 3.06}, "its_width_at_0_K_eV": {"HSE06": 0.58, "DD-r²SCAN": 0.59, "HISS": 0.6, "r²SCAN": 0.56}, "absorbed_light_that_frees_the_carrier_eV": {"DD-r²SCAN": 6.08, "HISS": 6.31}, "doubts_on_the_cross_section": "In HSE06 the capture releases over three times its relaxation energy, where one vibration gives far too little, and other routes usually take over.", "direct_multiphonon_cross_section_at_300_K_cm²": {"HSE06": "under 1e-24", "DD-r²SCAN": "under 1e-24", "HISS": "under 1e-24", "r²SCAN": "under 1e-24"}, "in_HSE06": {"coupling_eV_per_u½Å": 0.017, "coupling_taken_at": "Sc_Hf–Sc_Hf(-1)", "Sommerfeld_factor_at_300_K": 0.015}}, "hole_capture": {"reaction": "Sc_Hf–Sc_Hf(-2) + h⁺ → Sc_Hf–Sc_Hf(-1)", "centre": "attractive", "energy_released_eV": {"HSE06": 1.03, "DD-r²SCAN": 1.45, "HISS": 1.6, "r²SCAN": 0.37}, "barrier_rests_on_an_extended_curve_in": "HSE06, DD-r²SCAN, HISS and r²SCAN", "barrier_on_the_curves_eV": {"HSE06": 0.0, "DD-r²SCAN": 0.01, "HISS": 0.01, "r²SCAN": 0.05}, "Marcus's_barrier_eV": {"HSE06": 0.01, "DD-r²SCAN": 0.01, "HISS": 0.0, "r²SCAN": 0.08}, "emitted_light_eV": {"DD-r²SCAN": 0.25, "HISS": 0.18}, "absorbed_light_that_frees_the_carrier_eV": {"HSE06": 2.34, "DD-r²SCAN": 2.82, "HISS": 3.06, "r²SCAN": 1.41}, "doubts_on_the_cross_section": "A value over 1.7e-14 cm² passes what s-wave scattering allows at 300 K, so it only shows that the capture is very fast.", "direct_multiphonon_cross_section_at_300_K_cm²": {"HSE06": 8.7e-13, "DD-r²SCAN": 7.9e-13, "HISS": 8.4e-13, "r²SCAN": 1.1e-13}, "its_range_among_the_hybrids_in_decades": 0.0, "in_HSE06": {"coupling_eV_per_u½Å": 0.051, "coupling_taken_at": "Sc_Hf–Sc_Hf(-1)", "Sommerfeld_factor_at_300_K": 18.0, "coefficient_at_300_K_cm³_per_s": 6.4e-06, "cross_section_cm²": {"150 K": 2e-12, "450 K": 5.1e-13}, "its_activation_energy_near_300_K_eV": -0.03}}, "agreement_between_methods": {"the_level_lies": {"in the gap's lower half": "HSE06, DD-r²SCAN, HISS and r²SCAN"}, "the_lower_barrier_on_the_curves_is": {"the hole's": "HSE06, DD-r²SCAN, HISS and r²SCAN"}, "the_electron's_capture_is": {"inverted": "HSE06, DD-r²SCAN, HISS and r²SCAN"}, "the_hole's_capture_is": {"not inverted": "HSE06 and r²SCAN", "inverted": "DD-r²SCAN and HISS"}, "range_of_λ_among_the_hybrids_as_percent_of_its_mean": 17}, "atoms_in_HSE06": {"orbital_that_takes_the_carrier": "By Löwdin's projections at x = 0.5 and one k-point, which can make like atoms differ, it has 65% on O6 (mostly p), 8% on O1 (mostly p) and 5% on O8 (mostly p), and 3% on the half of the atoms that is furthest from the defect.", "bonds_and_near_distances_that_change_most_Å_from_-1_to_-2": ["Zr1–O6 2.251 → 2.045", "O13–Zr1 2.218 → 2.371", "O6–Sc2 2.255 → 2.121", "O5–Sc1 2.142 → 2.267", "O6–Sc1 2.145 → 2.037", "O2–Sc2 2.074 → 2.159"], "columns": "atom | place at x = 0, in Å from the defect's middle | move to x = 1, in Å | moments at x = 0 and 1, in μB | Bader charges likewise", "nearest_atoms": ["Sc1 | 1.38 -1.43 0.00 | -0.06 0.14 -0.04 | 0.00 0.00 | 2.18 2.18", "Sc2 | -1.38 1.43 0.00 | 0.08 -0.07 -0.04 | 0.00 0.00 | 2.18 2.18", "O1 | -2.16 -0.29 -0.80 | -0.09 -0.01 0.00 | 0.07 0.00 | -1.35 -1.38", "O2 | -2.74 2.40 1.22 | 0.01 -0.01 -0.02 | 0.00 0.00 | -1.38 -1.38", "O3 | -0.08 -2.34 1.22 | -0.01 0.02 -0.02 | 0.00 0.00 | -1.38 -1.38", "O4 | 2.41 -2.73 -1.34 | -0.03 0.04 -0.01 | 0.00 0.00 | -1.39 -1.40", "O5 | 2.58 -2.70 1.23 | -0.01 0.02 -0.01 | 0.00 0.00 | -1.38 -1.38", "O6 | 0.40 0.30 -0.82 | 0.00 0.05 -0.02 | 0.78 0.00 | -0.86 -1.37", "O7 | 1.85 -0.30 1.77 | 0.01 0.01 0.01 | 0.01 0.00 | -1.36 -1.36", "O8 | 3.02 -0.28 -0.81 | 0.05 0.01 -0.02 | 0.04 0.00 | -1.36 -1.38", "O9 | -0.80 0.39 1.81 | 0.01 -0.01 0.00 | 0.00 0.00 | -1.36 -1.36", "O10 | -0.25 2.74 -1.35 | 0.00 0.05 0.02 | 0.00 0.00 | -1.39 -1.39", "O11 | -0.07 2.75 1.21 | 0.01 0.01 0.01 | 0.00 0.00 | -1.38 -1.38", "O12 | -2.95 2.43 -1.34 | 0.00 0.00 -0.02 | 0.00 0.00 | -1.38 -1.38", "Zr1 | 0.98 1.43 -2.67 | -0.03 -0.08 0.13 | 0.00 0.00 | 2.73 2.73", "O13 | 2.57 2.39 -3.89 | 0.02 0.01 0.00 | 0.00 0.00 | -1.39 -1.39"]}, "curves_in_HSE06": {"columns": "x | Q in u½Å | the cell's energy in eV above its own minimum, of Sc_Hf–Sc_Hf(-1) | of Sc_Hf–Sc_Hf(-2). Brackets mark a point that the curve leaves out, as one charge's electrons are changing their state there or before it, and a dash one that wasn't obtained.", "points": ["-1.66 | -4.15 | 2.606 | 6.578", "-1.22 | -3.06 | 1.403 | 4.679", "-0.80 | -2.01 | 0.602 | 3.151", "-0.39 | -0.99 | 0.144 | 1.934", "0.00 | 0.00 | 0.000 | 1.028", "0.25 | 0.63 | 0.057 | 0.592", "0.50 | 1.25 | 0.223 | 0.269", "0.75 | 1.88 | 0.481 | 0.069", "1.00 | 2.51 | (0.770) | 0.000", "1.36 | 3.40 | (1.014) | 0.153", "1.70 | 4.27 | – | 0.619", "2.04 | 5.11 | – | 1.422", "2.37 | 5.95 | – | 2.627"]}, "host_crystal": {"primitive_cell_Å": ["0.0000 5.0511 0.0000", "-0.0077 0.0000 5.0781", "5.2654 0.0000 -0.0080"], "supercell_matrix": [[-2, 1, -1], [1, -2, -1], [-1, -2, 1]], "nearest_image_Å": 12.5, "means_over_directions_in_r²SCAN": {"optical_permittivity": 4.88, "static_permittivity": 23.6, "mean_longitudinal_optical_phonon_meV": 83}, "masses_of_one_band_and_valley_in_HSE06": {"electron": {"density_of_states": 1.8, "harmonic_mean": 1.8}, "hole": {"density_of_states": 2.5, "harmonic_mean": 1.7}}}, "notes_on_the_results": {"notes_with_values_in_HSE06_unless_they_name_another_method": ["Sc_Hf–Sc_Hf(-1) is never the lowest charge (a negative U), by at least 0.31 eV: 0 and -2 are equal at 1.34 eV from the valence band's edge.", "In the search for starts this pair at -2 lay above its separated parts at every Fermi level, so there it isn't bound, and would last only while they can't move.", "In DD-r²SCAN the carrier changes its orbital on the defect between the minima. The curves keep to one orbital, so barriers beyond that change are less sure."]}, "run_times": ["HSE06 relaxation and search for lower electronic states in our DFT code, 3 runs (144 atoms): 29 to 50 s each on one H100.", "HSE06 in our DFT code: both charges' relaxations, the points of both curves, and the searches for lower electronic states (144 atoms): 244 s on one H100.", "HSE06 relaxation of the perfect supercell, and band edges in the primitive cell, in our DFT code (144 atoms): 24 s on one H200.", "HSE06 electron–phonon couplings with the band edges in our DFT code (144 atoms): 148 s on one H100.", "DD-r²SCAN in our DFT code: both charges' relaxations, the points of both curves, and the searches for lower electronic states (144 atoms): 296 s on one H100.", "DD-r²SCAN relaxation of the perfect supercell, and band edges in the primitive cell, in our DFT code (144 atoms): 24 s on one H200.", "HISS in our DFT code: both charges' relaxations, the points of both curves, and the searches for lower electronic states (144 atoms): 431 s on one H100.", "HISS relaxation of the perfect supercell, and band edges in the primitive cell, in our DFT code (144 atoms): 34 s on one H200.", "r²SCAN in our DFT code: both charges' relaxations, the points of both curves, and the searches for lower electronic states (144 atoms): 921 s on 32 vCPUs (Intel Xeon 6975P-C).", "r²SCAN relaxation of the perfect supercell, and band edges in the primitive cell, in our DFT code (144 atoms): 17 s on 32 vCPUs (AMD EPYC)."]}